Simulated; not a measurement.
{"fragment": "TaF5", "formula": "TaF5", "covered_by": "CH3CH(CH2)CH3*, 5 in the cell, or 3.6 a nm²", "abbreviations": {"CH3CH(CH2)CH3": "isobutyl, C4H9"}, "face": "Al₃Ta(110)", "about": "Part of a network of reactions for the thermal atomic layer deposition of Al3Ta on itself. The slab was cut from the crystal at rev-vdW-DF2's lattice (a = 3.846, c = 8.550 Å), and is 8.1 Å thick, with its lowest 57% of atoms held and Al outermost. In rev-vdW-DF2 it had the lowest surface energy of 23 endings of 9 low-index faces that aren't polar, each in its smallest cell, at chemical potentials midway between those of the film's equilibria with its two neighbouring solids. In rev-vdW-DF2's tests of this slab with Cl, CO and an adatom, a finer k-mesh than the energies' moved an energy of adsorption by up to 0.01 eV (0.7%), a wider cell (where the site was the same) by 0.01 eV (0.6%), and more held layers by 0.04 eV (2.3%), where the percentages are of those energies' mean size.", "method": "Plane-wave PAW DFT in our DFT code. rev-vdW-DF2 made the structures and vibrations, from starts that learned potentials proposed, and r²SCAN+rVV10, optB88-vdW and RPBE are single points on those structures. optB88-vdW is close kin to rev-vdW-DF2, so their agreement shows little. RPBE has no dispersion, so it binds large fragments too weakly, to the slab and to each other. A star marks what is adsorbed. Energies are electronic, with no zero-point energy unless they say so. PET-MAD ran with D3 dispersion. The slab is Al66Ta18, with its lowest 48 atoms held, in a cell of 1.40 nm² by 30 Å, with a dipole correction. Its k-mesh is 2×2 shifted for structures and 3×3 for energies, which are extrapolated from a Gaussian smearing of 0.2 eV. Each energy had a search for lower electronic states. rev-vdW-DF2's also tested for a magnet, and the other methods have spin only where it found one. In a bond or a structure the slab's atoms are marked (s) and the layer's (l), and z is from the slab's highest atom under the layer alone. Atoms count as bonded within 1.22 times the sum of their covalent radii plus 0.1 Å, and hollows of different stacking aren't told apart. Wavenumbers are with the slab held still, so by the reduced mass the stretch of a bond to one of its atoms is too low, by up to about half where that atom is much the lighter. The layer is held still too, so the stretch of a heavy atom's bond to one of its light atoms can be several times too low. The layer's copies are spectators, and whatever the equation names is added to them. Every structure has that same count, which stay whole on the slab but are arranged anew, and its energy is taken against the layer alone, as its own search arranged it, which needn't be the lowest way. What is added can squeeze the spectators into the rest of a small cell, which can cost more than on a wide face at this coverage. Only a metal atom that is added, bare or in a complex, may bond to spectators, and not if one of its ligands is their like. Any other bond to one counts as another species, and so as another step. Whether such a layer would form, or last at a process's temperature, isn't tested here.", "the_layer_alone_in_rev-vdW-DF2": {"copies_by_their_bonds": {"C to 1 Al": 5}}, "known_errors": ["Against 9 binding energies of H, O and small molecules on Ru, Rh and Ir, derived from measurements, the mean absolute error was 0.33 eV (29% of the mean size) in rev-vdW-DF2, 0.49 (43%) in r²SCAN+rVV10, 0.33 (29%) in optB88-vdW and 0.29 (25%) in RPBE. In rev-vdW-DF2, all of them were too strong. RPBE's error is mostly that of NH₃ and two alkanes, which it binds too weakly or not at all. In rev-vdW-DF2, 7 differences between them of over 0.2 eV (0.61 on average) were 25% off, and 100% had the right sign. So rev-vdW-DF2 missed our pass mark (0.2 eV and 25%, with differences under 50% off and 85% right in sign). Trends between faces are barely tested. No measured case had a halogen, a precursor or a large ligand, or was on Mo or a compound.", "In all 26 whole reactions that were checked against tabulated enthalpies (of metal halides, carbonyls and RuO₄), all four methods put the way from the gaseous precursor to the film too far uphill, by a mean 1.6 to 1.9 eV a molecule (47% to 57% of the mean size). Their spread doesn't show this error, and how it's shared among the steps is unknown.", "That check is of clean faces. Among spectators only two values were checked, water's binding among O on Ru and CO's barrier to burning among O on Rh (with 0.44 of a layer, against the measured 0.5), and the mean absolute error was 0.18 eV (20% of the mean size) in rev-vdW-DF2, 0.33 (37%) in r²SCAN+rVV10, 0.18 (21%) in optB88-vdW and 0.27 (30%) in RPBE. These are too few for a pass.", "A lower arrangement may exist. A fragment that is no step's reactant has seldom had such a start.", "Of 161 random states and tops on covered faces, a search twice as long from another seed found one lower by over 0.1 eV for 29 (18%), by 1.12 eV at most, and only a higher one for 25. It found one for 1 of the 2 that had none.", "In 14 random cases with no spin in the narrower cells, VASP's r²SCAN+rVV10 gave the saddles' heights over their two ends within 0.008 eV of this program's on average (1.0% of their mean size), and 0.04 eV at worst."], "search": "The learned potential PET-MAD relaxed 56 starts, and then 48 changes to the lowest. The starts brought the free molecule down onto the layer or into a hole in it, or took its poses from the clean face, so a lower form may lie behind a barrier. Some were set aside, as one of the slab's atoms left its site (4 starts); it broke up (3 starts); a spectator rose out of contact with the slab (1 start). Another learned potential relaxed the lowest again. DFT relaxed 7 of the proposed structures. The given state is from one that was taken from the path of a step.", "reaction": "TaF5(g) → TaF5*", "its_energy_eV": {"covered": {"rev-vdW-DF2": -1.17, "r²SCAN+rVV10": -1.66, "optB88-vdW": -1.38, "RPBE": 0.91, "range": "2.57 eV, 201% of their mean size (0.49 eV without RPBE)", "signs": "differ, but only by RPBE's"}, "clean": {"rev-vdW-DF2": -2.21, "r²SCAN+rVV10": -2.57, "optB88-vdW": -2.34, "RPBE": -0.88}}, "rise_from_the_clean_face_eV": {"rev-vdW-DF2": 1.04, "r²SCAN+rVV10": 0.91, "optB88-vdW": 0.96, "RPBE": 1.79, "range": "0.88 eV, 75% of their mean size (0.13 eV without RPBE)", "signs": "agree"}, "in_rev-vdW-DF2": {"bonded": "Ta to 3 Al and 1 Ta; F to 1 Al (×3)", "bonded_on_the_clean_face": "Ta to 4 Al and 1 Ta; F to 1 Al (×4)", "bonds_to_the_slab_Å": {"Ta1–Ta(s)": [2.84], "Ta1–Al(s)": [2.9, 3.09, 3.14], "F3–Al(s)": [1.82], "F4–Al(s)": [1.84], "F5–Al(s)": [1.83]}, "own_bonds_Å": {"Ta1–F2": 1.89, "Ta1–F3": 2.17, "Ta1–F4": 2.1, "Ta1–F5": 2.13, "Ta1–F6": 1.89}, "bader_charge_e": -1.83, "bader_charges_e": {"Ta1": 2.03, "F2": -0.65, "F3": -0.86, "F4": -0.83, "F5": -0.85, "F6": -0.67}, "work_function_eV": {"the_layer_alone": 4.43, "with_it": 4.68}, "to_the_nearest_spectators_Å": ["F2–H(l) 2.08", "F5–H(l) 2.21", "F6–H(l) 2.22"], "structure_Å": "Ta1 0.00 0.00 1.34; F2 1.14 0.66 2.71; F3 -0.40 2.13 1.45; F4 -0.75 -1.96 1.49; F5 1.60 -1.40 1.46; F6 -1.82 0.15 1.83; Ta(s) 0.38 0.17 -1.46; Al(s) 1.83 -2.00 -0.25; Al(s) -1.00 2.46 -0.24; Al(s) -1.04 -2.13 -0.32; H(l) 2.94 1.33 1.92; H(l) 3.56 -1.90 2.33; H(l) -3.65 1.31 2.31"}, "doubts": ["Some of these results are doubtful; see the notes after them."], "notes_on_the_results": {"doubts": ["In rev-vdW-DF2 3 of 7 starts of TaF5* didn't stay as they were. The lowest of those became TaF4* + F*, 0.53 eV below the given state, which may be short-lived."]}, "run_times": ["a search for a fragment's layers with the learned potential PET-MAD (214 atoms): 9,356 s on 16 vCPUs (AMD EPYC).", "anneals by molecular dynamics, and relaxations with a learned potential, and not DFT (149 atoms): 115 s on one shared H100.", "relaxations with a learned potential, and not DFT, 2 runs (149 to 155 atoms): 2 to 5 s each on one shared H100.", "rev-vdW-DF2 relaxation of a slab in our DFT code, 12 runs (149 to 155 atoms): 155 to 1,584 s each on 16 vCPUs (AMD EPYC, Intel Xeon).", "rev-vdW-DF2 single point on a slab in our DFT code, with a search for lower electronic states, 5 runs (149 to 155 atoms): 29 to 402 s each on 16 vCPUs (AMD EPYC).", "a search for a fragment's poses with the learned potential PET-MAD (90 atoms): 678 s on 16 vCPUs (AMD EPYC).", "a search for a fragment's poses among spectators with the learned potential PET-MAD (155 atoms): 1,855 s on 16 vCPUs (AMD EPYC).", "r²SCAN+rVV10 single point on a slab in our DFT code, with a search for lower electronic states, 3 runs (149 to 155 atoms): 224 to 517 s each on 16 vCPUs (AMD EPYC, Intel Xeon).", "optB88-vdW single point on a slab in our DFT code, with a search for lower electronic states, 3 runs (149 to 155 atoms): 58 to 80 s each on 16 vCPUs (AMD EPYC).", "RPBE single point on a slab in our DFT code, with a search for lower electronic states, 3 runs (149 to 155 atoms): 63 to 122 s each on 16 vCPUs (AMD EPYC, Intel Xeon).", "rev-vdW-DF2 force constants of an adsorbate by finite differences in our DFT code (155 atoms): 998 s on 16 vCPUs (Intel Xeon).", "rev-vdW-DF2 relaxation with a molecule's height held in our DFT code, with the learned potential PET-MAD choosing the steps, 2 runs (155 atoms): 367 to 439 s each on 16 vCPUs (AMD EPYC)."]}